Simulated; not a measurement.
{"formula": "Hf2N2S", "space_group": "P-3m1", "property": "point defect", "of": {"defect": "interstitial N"}, "method": {"name": "HSE06 supercell at one k-point, with the atoms held where r²SCAN left them after a search in PBEsol, and corrected for its size", "program": "VASP 6.6.1, with our DFT code for the band gap and the permittivities, and pydefect 0.10.1 for the correction"}, "notes": ["Charges from +1 to −3 were calculated, in a supercell of 60 atoms whose images lie 9.6 Å apart. There, at one mean-value k-point, away from Γ, VASP relaxed 16 defect structures with PBEsol, and then, with r²SCAN, the best at each charge that the defect held. A relaxation stops, often at its first step in the second functional, once it is predicted to gain under 4 meV more in the first or 8 meV in the second, and that gain is counted. One that runs out of steps may have up to 50 meV left. The size correction (after Kumagai and Oba) uses a static permittivity of 21 to 25 by axis.", "VASP then ran HSE06 on six of the defect's structures and on the perfect cell, with the atoms held. Those are the states that were stable in r²SCAN or might become so, and the hybrid hasn't tested any other charge. The valence-band top is the perfect cell's highest level, moved by r²SCAN's step from its k-point to the true top, and the gap of 1.8 eV is HSE06's by our DFT code. These values leave out spin–orbit coupling, which hardly changes the ground state's gap.", "Each charge's spin was chosen at a k-point that splits degenerate levels, and in PBEsol unless another came close there, so a higher one may be the true one. Only its likeliest places were calculated, so a lower one may have been missed. Only the nearest neighbours are listed, so longer bonds may be left out.", "The remaining notes are on the crystal's structure and ground state.", "A real form can lie above another if it is made at high pressure or temperature. DFT can also misrank two forms, as r²SCAN puts rutile above anatase, and hcp Co above bcc.", "The gap in r²SCAN is typically 20 to 30% too narrow, by our tests."], "caution": "Some of these results are doubtful; see the notes after them.", "values": {"host_band_gap_eV": 1.76, "stable_charges": [1, 0, -1, -3], "transition_levels": [{"charges": "+1/0", "above_valence_band_eV": 0.27, "below_conduction_band_eV": 1.49}, {"charges": "0/-1", "above_valence_band_eV": 0.35, "below_conduction_band_eV": 1.41}, {"charges": "-1/-3", "above_valence_band_eV": 1.75, "below_conduction_band_eV": 0.01}]}, "structure": {"cell": {"a": 3.579, "c": 6.418}, "sites": [["Hf", "2d", "1/3", "2/3", 0.2966], ["N", "2d", "1/3", "2/3", 0.6342], ["S", "1a", 0, 0, 0]], "relaxed_in": "r²SCAN", "starting_structure": "a calculated one from the Materials Project"}, "ground_state": {"method": "r²SCAN", "program": "our DFT code", "energy_above_hull_meV_per_atom": 15, "magnetic_order": "none"}, "notes_on_the_results": {"notes": ["As the Fermi level rises through the gap, the defect's charge goes from +1 to 0, then −1, then −3. (+1/0) lies 0.27 eV above the valence-band top and 1.49 eV below the conduction-band bottom. (0/−1) lies 0.35 eV above the valence-band top and 1.41 eV below the conduction-band bottom. (−1/−3) lies 1.75 eV above the valence-band top and 0.01 eV below the conduction-band bottom. It takes more than one electron at once (negative U), and there the charge −2 lies 1.00 eV higher.", "Counting from the valence-band top, the study from r²SCAN's energies, in the same gap, has (+1/0) at 0.17 eV; (0/−1) at 0.37 eV; (−1/−3) at 1.66 eV.", "At a charge of −3, it has 6 Hf at 2.28 Å and 6 N at 2.44 Å. At a charge of −1, it has 1 S at 1.67 Å. At a charge of 0, with one unpaired electron and 67% of the atoms' spin on one N and one S, it has 1 S at 1.62 Å. At a charge of +1, it has 1 N at 1.29 Å.", "At a charge of +1, HSE06 leaves a force of 2.4 eV/Å, net of any in the perfect cell, on an atom, so that state might gain up to some tenths of an eV by relaxing.", "That near the conduction-band bottom, and at so high a charge, (−1/−3) may not lie in the gap at all, given the error of the correction for the cell's size.", "The charge 0 is stable by only 0.04 eV, which is within this method's error, so it may not be stable at all.", "The remaining notes are on the crystal's structure and ground state.", "The crystal lies 15 meV per atom above another structure of this formula, one built by analogy with a form of Zr₂N₂S, in space group P6_3/mmc."], "on_the_method": {"known_error": "This sort of defect wasn't checked systematically, but donors' levels deeper than 0.1 eV were 0.3 eV from measured ones on average, and anion vacancies' 0.5 eV."}}, "run_times": {"this_property": ["Our DFT code, r²SCAN single point (5 atoms, 196 k-points): 5 s on 4 vCPUs (AMD EPYC).", "Our DFT code, HSE06 single point (5 atoms, 243 k-points): 13 s on 16 vCPUs (AMD EPYC).", "Our DFT code, r²SCAN single point with band energies (5 atoms, 320 k-points, bands at 4 k-points): 5 s on 4 vCPUs (AMD EPYC).", "Our DFT code, r²SCAN DFPT Γ-point phonons, permittivity and Born charges with their ground state (5 atoms, 243 k-points, further k-points of its own for the field's response): 32 s on 4 vCPUs (AMD EPYC).", "pydefect, finite-size charge corrections, 27 runs: 2 to 5 s each on 4 vCPUs (AMD EPYC), summing to 62 s.", "Its runs, timed or not, include those on the perfect crystal, and the semilocal search for the defect's structures."]}}